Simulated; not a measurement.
{"material": "amorphous La₀.₆Ta₀.₄O₁.₁₆N₀.₅ on 4H-SiC", "family": "amorphous insulators on GaN and silicon carbide", "design": {"channel": "4H-SiC", "host": "La", "guest": "Ta", "share": 0.4, "nitrogen": 0.3}, "what": "band alignment of amorphous La₀.₆Ta₀.₄O₁.₁₆N₀.₅ on 4H-SiC(0001)", "method": "The line-up is the mean of 10 stacks in r²SCAN, and the insulator's edges are the median of 6 vibrating cells in dielectric-dependent PBE0. All were quenched with the learned potential PET-MAD. The channel's edges are HSE06's, with spin–orbit coupling. The code is our DFT code, but for the channel's lattice and spin–orbit shift and the permittivity, which are VASP's. The interfaces are abrupt, with no interlayer. A stack has a gap if r²SCAN gives it over 0.3 eV at its one k-point. The others are averaged in, and the barriers are unsound if they are the majority. The optical permittivity is from r²SCAN in VASP.", "check_against_measurements": {"summary": "Barriers for holes were compared with 18 photoemission values from three groups, mostly of simple oxides on GaN. A change of insulator within one group's values was 0.63 eV off, against 1.03 eV for predicting no change, but among the metal oxides alone it was hardly better than predicting no change. Barriers for electrons failed the same check (1.6 eV off, no better than no change), and oxynitrides, the interface's own dipole and the other properties are unchecked.", "properties": {"barrier for holes": {"bar": "missed, with an error in a change of 0.63 eV, where 0.5 was allowed and predicting no change gives 1.03", "least_change_taken_as_resolved": "0.65 eV"}}, "failed": {"barrier for electrons": "an error in a change of 1.63 eV, against a bar of 0.50 and 1.60 for predicting no change"}}, "known_limit": "Against 12 measured cases on GaN and SiC, ten of this method's conduction edges were within about 0.8 eV, as often high as low. MgO's was about 3 eV too low, and that of an oxide of Al and Ti 1.5 eV too high. So a change in the barrier for electrons between insulators was no better than predicting none.", "caveats": ["By our own rule, a cell is partly crystallised if its cations' strongest Bragg peak is over half a perfect crystal's. Glassy ones have 0.15 to 0.4 of it, and some lie between.", "The hybrid's gaps of these glasses can miss those of real films by about 2 eV either way. Silica's is 9.9 eV against a measured 8.9 (Afanas'ev and Stesmans, 2000), and MgO's barriers on GaN are 2.3 eV for holes and 0.1 for electrons, against a measured 1.2 and 2.8 (Supardan and colleagues, 2019)."], "percent_of_stacks_with_a_gap": 100.0, "channel_gap_ev": 3.137, "values": {"electron_barrier_ev": -0.074, "hole_barrier_ev": 1.071, "insulator_gap_ev": 4.134, "density_g_cm3": 6.934, "optical_permittivity": 4.732}, "standard_errors_of_sampling": {"electron_barrier_ev": 0.178, "hole_barrier_ev": 0.193, "insulator_gap_ev": 0.103, "density_g_cm3": 0.102, "optical_permittivity": 0.091}, "partly_crystallised_but_counted_with_the_rest": {"stacks": "0 of 10", "cells_of_the_glass": "0 of 6"}, "definitions": "The barrier for holes is the channel's valence edge less the insulator's, and that for electrons is the insulator's conduction edge less the channel's. By our own rule, the glass's valence edge passes over one filled level for every 20 anions, which in oxides usually puts it 0.2 to 0.7 eV under the highest, and with nitrogen can put it further. Its conduction edge passes over up to as many empty levels that are spread over fewer than ten atoms.", "run_times": ["r²SCAN and HSE06 on the channel's crystal in our DFT code (8 atoms): 8 s on 16 vCPUs (Intel Xeon).", "melt, quench and vibrations of the glass with PET-MAD, 6 runs (93 atoms): 673 to 1,514 s each on 4 vCPUs (AMD EPYC, Intel Xeon).", "r²SCAN relaxation of the glass in our DFT code, 6 runs (93 atoms): 233 to 948 s each on 16 vCPUs (Intel Xeon).", "levels of the glass in our DFT code, once with HSE06 and twice with dielectric-dependent PBE0, 6 runs (93 atoms): 423 to 927 s each on 16 vCPUs (Intel Xeon).", "melt and quench of the insulator on the channel with PET-MAD, 10 runs (271 atoms): 993 to 2,870 s each on 16 vCPUs (AMD EPYC).", "r²SCAN relaxation of the stack in our DFT code, 10 runs (367 atoms): 257 to 875 s each on 16 vCPUs (Intel Xeon)."]}